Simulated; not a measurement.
{"formula": "InHf3N2", "space_group": "P6_3/mmc", "property": "vacancy", "of": {"defect": "In vacancy", "charge": 0}, "method": {"name": "r²SCAN supercell, relaxed in a fixed cell", "program": "dft", "known_error": "In 25 pure metals the vacancy's energy was 0.3 eV from the measured one on average and up to 1.1 eV off; no alloy or metallic compound was checked, and of magnetic compounds only two oxides, whose O vacancies were 0.3 and 0.9 eV too high."}, "notes": ["It is in a supercell of 108 atoms that repeats every 9.6 Å.", "Its cell was run without spin, so no moment was looked for.", "In the compound the chemical potential of In is at most its element's, and wherever it is lower, the vacancy costs less by as much.", "The values leave out spin–orbit coupling."], "values": {"formation_energy_with_its_atom_put_in_its_element_eV": 2.95, "the_same_with_no_atom_moved_eV": 3.09, "element_as": "tetragonal In (space group I4/mmm)", "change_of_net_moment_muB": null}, "structure": {"cell": {"a": 3.201, "c": 20.257}, "sites": [["In", "2b", 0, 0, 0.25], ["Hf", "2a", 0, 0, 0], ["Hf", "4f", "1/3", "2/3", 0.1287], ["N", "4f", "1/3", "2/3", 0.5632]], "relaxed_in": "r²SCAN", "starting_structure": "a calculated one from the Open Quantum Materials Database"}, "ground_state": {"method": "r²SCAN", "program": "dft", "energy_above_hull_meV_per_atom": 27, "magnetic_order": "none"}, "notes_on_the_results": {"notes": ["Relaxing moves the nearest atoms: 6 Hf by 0.02 Å inwards; 6 In by 0.09 Å inwards.", "A learned potential (PET-OMat) gave DFT its first guess, and found no other low minimum by pushing the atoms around this vacancy."]}, "run_times": {"this_property": ["The learned potential PET-OMat, relaxations of a supercell with a vacancy (107 atoms, 1 defect position): 67 s on 16 vCPUs (AMD EPYC).", "r²SCAN relaxation in a fixed cell, 2 runs (18 k-points, 4 steps): 1.9 min (107 atoms) and 2.1 min (108 atoms) on 16 vCPUs (AMD EPYC).", "r²SCAN single point, 2 runs (12 atoms): 7 s (162 k-points) and 32 s (972 k-points) on 4 vCPUs (Intel Xeon).", "r²SCAN single point (107 atoms, 18 k-points): 1.8 min on 16 vCPUs (AMD EPYC).", "r²SCAN single point (107 atoms, 108 k-points): 3.4 min on 16 vCPUs (AMD EPYC).", "Together these used 2.8 vCPU-hours.", "Its runs, timed or not, include those on the perfect crystal, but not any shared ones behind its element's energy."]}}